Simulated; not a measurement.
{"property": "migration barrier, by several methods", "host": "HfSiO4", "host_structure": "zircon-type", "defect": "interstitial C", "charge": -2, "unpaired_electrons": 0, "definition": "The highest point of the lowest path that was found on which the guest can travel without end in at least one direction, counted from the defect's lowest form (a form is a relaxed local minimum), at a fixed charge and spin. As for diffusion in equilibrium, the path needn't pass through that form, though a guest that starts there has to get out of it first. The guest may take a host atom's site while that atom stays beside it (within 3.3 Å for the lowest form, unless the path has a lower one, and about 4.7 Å on the way, or 0.3 Å more in the larger cell). It leaves out the energy to form the defect, and any trapping at others. That path is r²SCAN's, for travel along [1 0 0]. A rough first look in r²SCAN tried the charges +4, +2, 0 and −2. This one was taken as the lowest of those over part of the gap. It needn't be the stable one at a given Fermi level.", "in_every_method": "The structures are r²SCAN's, in fixed supercells on the host's r²SCAN lattice, and the other methods' values are at those. A method shares the doubts of those that it builds on. There is no zero-point, thermal or spin–orbit term, and the two functionals have no added dispersion term. The values are for supercells with no spin polarisation, and a state with opposite moments on two parts of the defect can be lower. A charged cell has a uniform background, and no correction, which would nearly cancel in a barrier.", "check_against_measurements": "The only measured barriers of interstitials in oxides were of H, Li and He in TiO₂, SnO₂ and In₂O₃. The methods agreed far better with each other than with those. The search can miss a lower form or path, which no later method would mend, and a measured barrier can include trapping or be along a harder direction.", "methods": [{"method": "r²SCAN", "program": "dft", "how": "Plane-wave PAW DFT, on the host's r²SCAN lattice, with the supercell fixed and all atoms free. Forms were relaxed from many starts and joined by climbing-image elastic bands, in r²SCAN at 420 eV, in 96 sites with one mean-value k-point. The search then went on from its low forms and hops in 324 sites with the Γ point. In all it took 87 relaxations and 58 bands in r²SCAN. r²SCAN's barrier is from single points on the deciding structures, at 520 eV with one mean-value k-point. Those runs were made earlier, and aren't among the times below.", "known_error": "It missed 5 measured barriers in oxides by 0.42 eV on average (at worst 1.16 too low).", "barrier_eV": 1.26}, {"method": "HSE06", "program": "dft", "how": "r²SCAN's value, plus the change from r²SCAN to HSE06 in self-consistent single points, in 96 sites at 520 eV with one mean-value k-point.", "known_error": "It missed 5 measured barriers in oxides by 0.44 eV on average (at worst 1.17 too low).", "barrier_eV": 1.37}, {"method": "RPA+ on r²SCAN's orbitals", "program": "dft", "how": "r²SCAN's value, plus the change from r²SCAN to exact exchange with random-phase correlation and a local short-range correction, evaluated once on r²SCAN's orbitals. That is for the whole cell of 96 sites at 500 eV, without the cores' correlation, at the one k-point (½, ½, 0).", "known_error": "It missed 5 measured barriers in oxides by 0.47 eV on average (at worst 1.16 too low). Another k-point moved its change by up to 0.24 eV in a test with a small gap, and by 0.03 or less in four others.", "barrier_eV": 1.1, "each_run_with_its_scf": ["28.6 minutes on 32 vCPUs, with 26 GiB", "29.6 minutes on 32 vCPUs, with 26 GiB"]}, {"method": "RPA+ on HSE06's orbitals", "program": "dft", "how": "HSE06's value, plus the change from HSE06 to exact exchange with random-phase correlation and a local short-range correction, evaluated once on HSE06's orbitals. That is for the whole cell of 96 sites at 500 eV, without the cores' correlation, at the one k-point (½, ½, 0).", "known_error": "It missed 5 measured barriers in oxides by 0.47 eV on average (at worst 1.16 too low). Other k-points moved its change by up to 0.05 eV in five hops in Si and Ge.", "barrier_eV": 1.12, "each_run_with_its_scf": ["46.2 minutes on 32 vCPUs, with 40 GiB", "36.0 minutes on 32 vCPUs, with 40 GiB"]}, {"method": "CCSD(T) embedded in RPA+", "program": "dft", "how": "The value in RPA+ on HSE06's orbitals, plus the change when coupled cluster with singles, doubles and perturbative triples replaces it for 66 electrons on and around 1 C, 2 O, 2 Si and 2 Hf, in the same cell and at the same k-point. It keeps about 8 to 11 virtual natural orbitals for each occupied one, with an MP2 correction for more. The rest of the crystal stays in RPA+.", "known_error": "It missed 5 measured barriers in oxides by 0.46 eV on average (at worst 1.13 too low). A larger region or more virtual orbitals moved it by up to 0.03 eV in five simple closed-shell hops.", "barrier_eV": 1.22, "each_run_with_its_scf_and_rpa": ["87.6 minutes on 32 vCPUs, with 41 GiB", "96.1 minutes on 32 vCPUs, with 40 GiB"]}], "warnings_in_those_runs": {"correlation_precision": "With these settings, the correlated method runs partly below double precision."}, "structures": {"about": "r²SCAN's places in the smaller cell, in Å, of the atoms near the change, at the minimum and then at the saddle, where like atoms are paired by nearness. The saddle needn't lie beside the minimum, so the arrows needn't show a single hop, and an atom's periodic image may be nearer to the guest than the place that is shown. A star marks CCSD(T)'s region.", "unit_cell_ang": [[6.582, 0.0, 0.0], [0.0, 6.582, 0.0], [0.0, 0.0, 5.971]], "supercell_ang": [[-6.582, 6.582, 5.971], [6.582, -6.582, 5.971], [6.582, 6.582, -5.971]], "atoms": ["C* 0.00 0.00 0.00 → 0.00 -1.20 0.24", "O* -0.08 1.44 -0.45 → 0.10 0.78 -0.29", "Si* 1.33 0.34 1.08 → 1.14 0.15 0.96", "Si* 1.27 -2.85 -0.52 → 1.14 -2.55 -0.48", "O* 0.06 -2.81 0.57 → 0.10 -3.19 0.77", "Hf* -1.96 0.47 -0.53 → -1.97 0.34 -0.50", "Hf* 1.14 0.45 -1.84 → 1.28 0.49 -2.06", "O 2.55 0.52 0.00 → 2.46 0.36 -0.08", "O 1.51 -0.82 2.20 → 1.58 -0.81 2.27", "O 1.40 -1.70 -1.64 → 1.58 -1.59 -1.80", "Hf -2.04 -2.81 0.97 → -1.96 -2.74 0.97", "O -0.86 0.35 -2.52 → -0.81 0.34 -2.47", "O -2.15 -1.66 -0.93 → -2.39 -1.65 -0.99", "O -2.21 -0.81 1.46 → -2.40 -0.75 1.47", "O 2.49 -2.87 0.56 → 2.46 -2.76 0.55", "O 1.27 1.62 2.11 → 1.13 1.50 2.02", "O -2.04 1.67 1.42 → -1.97 1.63 1.39", "Hf 1.27 -2.86 2.50 → 1.28 -2.89 2.53", "O -0.79 -2.83 2.90 → -0.81 -2.74 2.94", "Si -2.04 0.43 2.46 → -2.10 0.45 2.49"]}, "run_times": ["r²SCAN single point, in the DFT code, 2 runs (97 atoms): 12 to 14 s each on 16 vCPUs (AMD EPYC).", "HSE06 single point, in the DFT code, 2 runs (97 atoms): 57 to 68 s each on 16 vCPUs (AMD EPYC).", "RPA+ single point on r²SCAN's orbitals, in the DFT code, 2 runs (97 atoms): 1,717 to 1,780 s each on 32 vCPUs (AMD EPYC).", "RPA+ single point on HSE06's orbitals, in the DFT code, 2 runs (97 atoms): 2,162 to 2,773 s each on 32 vCPUs (AMD EPYC).", "CCSD(T) within RPA+ single point on HSE06's orbitals, in the DFT code, 2 runs (97 atoms): 5,258 to 5,766 s each on 32 vCPUs (AMD EPYC)."]}